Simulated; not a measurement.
{"fragment": "H", "formula": "H", "covered_by": "Cl*, 7 in the cell, or 6.9 a nm²", "face": "Ru(0001)", "about": "Part of a network of reactions for the thermal atomic layer deposition of Ru on itself. The slab was cut from the crystal at rev-vdW-DF2's lattice (a = 2.711, c = 4.276 Å), and is 6.4 Å thick, with its lowest 50% of atoms held. In rev-vdW-DF2's tests of this slab with Cl, CO and an adatom, a finer k-mesh than the energies' moved an energy of adsorption by up to 0.01 eV (0.5%), a wider cell (where the site was the same) by 0.01 eV (0.6%), and more held layers by 0.07 eV (3.3%), where the percentages are of those energies' mean size.", "method": "Plane-wave PAW DFT in our DFT code. rev-vdW-DF2 made the structures and vibrations, from starts that learned potentials proposed, and r²SCAN+rVV10, optB88-vdW and RPBE are single points on those structures. optB88-vdW is close kin to rev-vdW-DF2, so their agreement shows little. RPBE has no dispersion, so it binds large fragments too weakly, to the slab and to each other. A star marks what is adsorbed. Energies are electronic, with no zero-point energy unless they say so. PET-MAD ran with D3 dispersion. The slab is Ru64, with its lowest 32 atoms held, in a cell of 1.02 nm² by 22.5 Å, with a dipole correction. Its k-mesh is 2×2 shifted for structures and 3×3 shifted for energies, which are extrapolated from a Gaussian smearing of 0.2 eV. Each energy had a search for lower electronic states. rev-vdW-DF2's also tested for a magnet, and the other methods have spin only where it found one. In a bond or a structure the slab's atoms are marked (s) and the layer's (l), and z is from the slab's highest atom under the layer alone. Atoms count as bonded within 1.22 times the sum of their covalent radii plus 0.1 Å, and hollows of different stacking aren't told apart. Wavenumbers are with the slab held still, so by the reduced mass the stretch of a bond to one of its atoms is too low, by up to about half where that atom is much the lighter. The layer is held still too, so the stretch of a heavy atom's bond to one of its light atoms can be several times too low. The layer's copies are spectators, and whatever the equation names is added to them. Every structure has that same count, which stay whole on the slab but are arranged anew, and its energy is taken against the layer alone, as its own search arranged it, which needn't be the lowest way. What is added can squeeze the spectators into the rest of a small cell, which can cost more than on a wide face at this coverage. Only a metal atom that is added, bare or in a complex, may bond to spectators, and not if one of its ligands is their like. Any other bond to one counts as another species, and so as another step. Whether such a layer would form, or last at a process's temperature, isn't tested here.", "the_layer_alone_in_rev-vdW-DF2": {"copies_by_their_bonds": {"Cl to 2 Ru": 6, "Cl to 3 Ru": 1}}, "known_errors": ["Against 9 binding energies of H, O and small molecules on Ru, Rh and Ir, derived from measurements, the mean absolute error was 0.33 eV (29% of the mean size) in rev-vdW-DF2, 0.49 (43%) in r²SCAN+rVV10, 0.33 (29%) in optB88-vdW and 0.29 (25%) in RPBE. In rev-vdW-DF2, all of them were too strong. RPBE's error is mostly that of NH₃ and two alkanes, which it binds too weakly or not at all. In rev-vdW-DF2, 7 differences between them of over 0.2 eV (0.61 on average) were 25% off, and 100% had the right sign. So rev-vdW-DF2 missed our pass mark (0.2 eV and 25%, with differences under 50% off and 85% right in sign). Trends between faces are barely tested. No measured case had a halogen, a precursor or a large ligand, or was on Mo or a compound.", "That check is of clean faces. Among spectators only two values were checked, water's binding among O on Ru and CO's barrier to burning among O on Rh (with 0.44 of a layer, against the measured 0.5), and the mean absolute error was 0.18 eV (20% of the mean size) in rev-vdW-DF2, 0.33 (37%) in r²SCAN+rVV10, 0.18 (21%) in optB88-vdW and 0.27 (30%) in RPBE. These are too few for a pass.", "A lower arrangement may exist. A fragment that is no step's reactant has seldom had such a start.", "Of 161 random states and tops on covered faces, a search twice as long from another seed found one lower by over 0.1 eV for 29 (18%), by 1.12 eV at most, and only a higher one for 25. It found one for 1 of the 2 that had none.", "In 14 random cases with no spin in the narrower cells, VASP's r²SCAN+rVV10 gave the saddles' heights over their two ends within 0.008 eV of this program's on average (1.0% of their mean size), and 0.04 eV at worst."], "search": "The learned potential PET-MAD relaxed 56 starts, and then 32 changes to the lowest. Another learned potential relaxed the lowest again. DFT relaxed 5 of the proposed structures.", "reaction": "0.5 H2(g) → H*", "its_energy_eV": {"covered": {"rev-vdW-DF2": -0.29, "r²SCAN+rVV10": -0.39, "optB88-vdW": -0.23, "RPBE": -0.1, "range": "0.29 eV, 115% of their mean size (0.16 eV without RPBE)", "signs": "agree"}, "clean": {"rev-vdW-DF2": -0.62, "r²SCAN+rVV10": -0.73, "optB88-vdW": -0.56, "RPBE": -0.47}}, "rise_from_the_clean_face_eV": {"rev-vdW-DF2": 0.32, "r²SCAN+rVV10": 0.33, "optB88-vdW": 0.33, "RPBE": 0.37, "range": "0.05 eV, 15% of their mean size (0.01 eV without RPBE)", "signs": "agree"}, "in_rev-vdW-DF2": {"bonded": "H to 3 Ru", "bonded_on_the_clean_face": "H to 3 Ru", "bonds_to_the_slab_Å": {"H1–Ru(s)": [1.84, 1.88, 1.89]}, "bader_charge_e": -0.22, "work_function_eV": {"the_layer_alone": 5.51, "with_it": 5.46}, "wavenumbers_cm-1": "823 978 1149", "to_the_nearest_spectators_Å": ["H1–Cl(l) 3.00", "H1–Cl(l) 3.05", "H1–Cl(l) 3.09"], "structure_Å": "H1 0.00 0.00 0.99; Ru(s) -1.37 0.79 0.04; Ru(s) 0.03 -1.63 0.03; Ru(s) 1.42 0.74 0.02; Cl(l) 2.84 -0.17 1.95; Cl(l) -0.66 -2.78 2.06; Cl(l) -2.76 0.91 2.05"}, "run_times": ["a search for a fragment's layers with the learned potential PET-MAD (77 atoms): 969 s on 16 vCPUs (AMD EPYC).", "anneals by molecular dynamics, and relaxations with a learned potential, and not DFT (71 atoms): 131 s on one shared H100.", "relaxations with a learned potential, and not DFT, 2 runs (71 to 72 atoms): 1 to 2 s each on one shared H100.", "rev-vdW-DF2 relaxation of a slab in our DFT code, 9 runs (71 to 72 atoms): 49 to 151 s each on 16 vCPUs (AMD EPYC, Intel Xeon).", "rev-vdW-DF2 single point on a slab in our DFT code, with a search for lower electronic states, 3 runs (71 to 72 atoms): 17 to 233 s each on 16 vCPUs (AMD EPYC).", "a search for a fragment's poses with the learned potential PET-MAD (65 atoms): 41 s on 16 vCPUs (AMD EPYC).", "a search for a fragment's poses among spectators with the learned potential PET-MAD (72 atoms): 137 s on 16 vCPUs (AMD EPYC).", "r²SCAN+rVV10 single point on a slab in our DFT code, with a search for lower electronic states, 2 runs (71 to 72 atoms): 113 to 123 s each on 16 vCPUs (AMD EPYC).", "optB88-vdW single point on a slab in our DFT code, with a search for lower electronic states, 2 runs (71 to 72 atoms): 39 to 45 s each on 16 vCPUs (AMD EPYC).", "RPBE single point on a slab in our DFT code, with a search for lower electronic states, 2 runs (71 to 72 atoms): 25 to 28 s each on 16 vCPUs (AMD EPYC).", "rev-vdW-DF2 force constants of an adsorbate by finite differences in our DFT code (72 atoms): 87 s on 16 vCPUs (AMD EPYC)."]}